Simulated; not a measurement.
{"series": "A molecule breaks one of a surface atom's bonds (the proton's relay: none; the surface: Ge(110), with one F on each top Ge atom; the site: 1; the bond: to *Ge (a back bond); the atom's end groups: F; the atom's bonds to the solid: 3)", "what_changes": "the etchant", "about": "These values are gathered from the members' own records, and the series may have further members that aren't given here. A pair of members is compared in the methods that have both. The methods disagree on it if two put it in opposite orders, each by more than any stated margin, and it's otherwise too close to tell if one is within that margin. Signs are counted likewise. A percentage is null where the mean size is within the margin. Agreement between methods doesn't show that they're right.", "quantities": [{"quantity": "the reaction energy, in eV", "methods_and_checks": [{"for": ["F₂"], "about": "Plane-wave PAW DFT on slabs in VASP 6.6.1, with no zero-point terms. A learned potential proposed the structures, r²SCAN+rVV10 converged them, and any other method is a single point on those. Where 17 saddles from the same search were set against experiments, mostly for small molecules on silicon and metals, r²SCAN+rVV10's energy from the gas was off by 0.38 eV on average (70% of their mean size), and too low in 16. Against seven measured activation energies of eliminations from silanes, halodisilanes and germanes in the gas, r²SCAN+rVV10 with zero-point terms was off by 0.18 eV on average (8%), and missed our mark on the changes between like reactions (0.28 eV off, or about 100% of their mean size). On those molecules ωB97M-V (7%) and CCSD(T) (5%) met our marks. The highest step of one atom's removal didn't predict the measured activation energies of eight whole etches of Si and SiO₂, and missed our mark. Three of those, all by halogens or their atoms, had a stage for which no path to a stable product was found, and the other five were off by 0.8 eV on average (about 80%). These checks, and any counts of repeated searches, are from calculations in our DFT code, another code. The quickest 26 of 28 steps that were searched afresh in both codes had the same sort of outcome, though in one a search found only a part of the path. Their r²SCAN+rVV10 barriers and other energies differed by a mean 0.018 eV (under 2%), and by at most 0.05 eV but for two reaction energies (0.13 and 0.28 eV), whose searches probably found different products. The other 2 weren't compared. RPBE has no dispersion term, so can put a state that dispersion binds, as it does a large adsorbed molecule, far too high. The methods' agreement is therefore also counted without it."}, {"for": ["HF"], "about": "Plane-wave PAW DFT on slabs in VASP 6.6.1, with no zero-point terms. A learned potential proposed the structures, r²SCAN+rVV10 converged them, and any other method is a single point on those. Where 17 saddles from the same search were set against experiments, mostly for small molecules on silicon and metals, r²SCAN+rVV10's energy from the gas was off by 0.38 eV on average (70% of their mean size), and too low in 16. Against seven measured activation energies of eliminations from silanes, halodisilanes and germanes in the gas, r²SCAN+rVV10 with zero-point terms was off by 0.18 eV on average (8%), and missed our mark on the changes between like reactions (0.28 eV off, or about 100% of their mean size). On those molecules ωB97M-V (7%) and CCSD(T) (5%) met our marks. The highest step of one atom's removal didn't predict the measured activation energies of eight whole etches of Si and SiO₂, and missed our mark. Three of those, all by halogens or their atoms, had a stage for which no path to a stable product was found, and the other five were off by 0.8 eV on average (about 80%). These checks, and any counts of repeated searches, are from calculations in our DFT code, another code. The quickest 26 of 28 steps that were searched afresh in both codes had the same sort of outcome, though in one a search found only a part of the path. Their r²SCAN+rVV10 barriers and other energies differed by a mean 0.018 eV (under 2%), and by at most 0.05 eV but for two reaction energies (0.13 and 0.28 eV), whose searches probably found different products. The other 2 weren't compared. RPBE has no dispersion term, so can put a state that dispersion binds, as it does a large adsorbed molecule, far too high. The methods' agreement is therefore also counted without it. A value “on a cluster” is a hybrid's on the slab, corrected to the named method on a cluster that is cut from it, and so isn't independent of that hybrid's."}], "members": [{"member": "F₂", "note": "Its own record lists a doubt. A search for the etchant's first reaction there has a record of its own. In the surface after the step F86 lies 2.3 Å under Ge49, where it may not get directly from the gas.", "r²SCAN+rVV10": -6.22, "HSE06-D3(BJ)": -5.81, "rev-vdW-DF2": -5.95, "RPBE": -5.49}, {"member": "HF", "r²SCAN+rVV10": -0.09, "HSE06-D3(BJ)": 0.25, "rev-vdW-DF2": -0.03, "RPBE": 0.24, "ωB97M-V on a cluster": 0.1}], "agreement": {"margin": 0.03, "all methods but RPBE and ωB97M-V on a cluster": {"on_each_member's_sign": {"agree": 1, "disagree": 1}, "on_each_pair's_order": {"agree": 1, "disagree": 0}}, "all methods": {"on_each_member's_sign": {"agree": 1, "disagree": 1}, "on_each_pair's_order": {"agree": 1, "disagree": 0}}, "HSE06-D3(BJ) against r²SCAN+rVV10": {"on_each_member's_sign": {"agree": 1, "disagree": 1}, "on_each_pair's_order": {"agree": 1, "disagree": 0}, "mean_difference": 0.375, "mean_absolute_difference_as_percent_of_the_mean_size": 11.9, "mean_absolute_difference_in_changes_between_members_as_percent_of_their_mean_size": 1.1}, "rev-vdW-DF2 against r²SCAN+rVV10": {"on_each_member's_sign": {"agree": 1, "disagree": 0, "too_close_to_tell": 1}, "on_each_pair's_order": {"agree": 1, "disagree": 0}, "mean_difference": 0.165, "mean_absolute_difference_as_percent_of_the_mean_size": 5.2, "mean_absolute_difference_in_changes_between_members_as_percent_of_their_mean_size": 3.4}, "RPBE against r²SCAN+rVV10": {"on_each_member's_sign": {"agree": 1, "disagree": 1}, "on_each_pair's_order": {"agree": 1, "disagree": 0}, "mean_difference": 0.53, "mean_absolute_difference_as_percent_of_the_mean_size": 16.8, "mean_absolute_difference_in_changes_between_members_as_percent_of_their_mean_size": 6.5}}}]}